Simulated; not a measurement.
{"formula": "Ag2ScGaS4", "space_group": "I-4", "property": "elastic stiffness", "method": {"name": "r²SCAN, from the stresses under strains of about 1% with the atoms relaxed, at 0 K", "program": "dft", "known_error": "In our tests of r²SCAN on semiconductors and insulators without moments, the bulk modulus was typically 6% from the measured one (167 crystals), and the shear modulus 4%, mostly too high (57)."}, "notes": ["The constants are the independent ones, in Voigt's notation, with x along a and y in the plane of a and b.", "The first three moduli are a polycrystal's, as Hill's means of Reuss's and Voigt's bounds, and they give the sound speeds and the Debye temperature. The hydrostatic bulk modulus is a single crystal's, in the limit of zero pressure. The minimum conductivity is Cahill's estimate of what vibrations alone would carry in the same solid fully disordered, at high temperature, and isn't the crystal's.", "An elastically stable crystal can still have unstable vibrations.", "The remaining notes are on the crystal's structure and ground state.", "r²SCAN puts Cu's and Ag's filled d levels too high, so such a compound's gap is typically 0.6 to 1.1 eV too narrow, and can close."], "values": {"bulk_modulus_GPa": 63.7, "shear_modulus_GPa": 13.7, "young_modulus_GPa": 38.4, "poisson_ratio": 0.4, "elastically_stable": true, "elastic_constants_GPa": {"C11": 74.4, "C12": 56.8, "C13": 58.1, "C33": 78.8, "C44": 16.5, "C66": 21.8, "C16": 0.0}, "density_g_per_cm3": 4.16, "hydrostatic_bulk_modulus_GPa": 63.7, "bulk_modulus_bounds_GPa": [63.7, 63.7], "shear_modulus_bounds_GPa": [12.8, 14.6], "universal_anisotropy_index": 0.68, "bulk_over_shear_modulus": 4.64, "young_moduli_along_x_y_z_GPa": [25.4, 25.4, 27.3], "linear_compressibilities_along_x_y_z_per_TPa": [5.77, 5.77, 4.18], "longitudinal_sound_speed_km_per_s": 4.44, "transverse_sound_speed_km_per_s": 1.82, "mean_sound_speed_km_per_s": 2.05, "debye_temperature_K": 216, "minimum_lattice_thermal_conductivity_W_per_m_K": 0.56}, "structure": {"cell": {"a": 5.739, "c": 11.105}, "sites": [["Ag", "2a", 0, 0, 0], ["Ag", "2c", 0, 0.5, 0.25], ["Sc", "2b", 0, 0, 0.5], ["Ga", "2d", 0, 0.5, 0.75], ["S", "8g", 0.2213, 0.2641, 0.6306]], "relaxed_in": "r²SCAN", "starting_structure": "a calculated one from the Alexandria database"}, "ground_state": {"method": "r²SCAN", "program": "dft", "energy_above_hull_meV_per_atom": 74, "magnetic_order": "none"}, "run_times": {"this_property": ["r²SCAN relaxation in a fixed cell for the elastic constants, 4 runs (8 atoms, 5×5×5 k-mesh): from 12 s (4 steps) to 17 s (5 steps) on 16 vCPUs (AMD EPYC), summing to 58 s.", "r²SCAN relaxation in a fixed cell for the elastic constants (8 atoms, 5×5×5 k-mesh, 1 step): 9 s on 4 vCPUs (AMD EPYC).", "Together these used 16 vCPU-minutes."]}}